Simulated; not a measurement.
{"series": "On amorphous ZrF₄, a compound of Si hands one Cl to one Zr atom, and leaves with one of the surface's halogen atoms", "what_changes": "the ligands that stay", "about": "These values are gathered from the members' own records, and the series may have further members that aren't given here. A pair of members is compared in the methods that have both. The methods disagree on it if two put it in opposite orders, each by more than any stated margin, and it's otherwise too close to tell if one is within that margin. Signs are counted likewise. A percentage is null where the mean size is within the margin. Agreement between methods doesn't show that they're right.", "quantities": [{"quantity": "the barrier from the lowest earlier minimum on the surface to the saddle, in eV", "methods_and_checks": ["A model of a step in thermal atomic layer etching. Materials and reagents are varied systematically, so this pair needn't be a known or workable etch. A star marks what is bound to the surface. Each gas is the one written molecule, though some would condense or form dimers, as those of Al and Ga do strongly. Plane-wave PAW DFT on slabs in the DFT code, with no zero-point terms. A learned potential proposed the structures, r²SCAN+rVV10 converged them, and any other method is a single point on those. This sort missed our check against the temperatures at which chlorosilanes begin to exchange Cl for F on fluoride powders, which tests only an order. Over 14 cases, the path's highest point over the free reagent in r²SCAN+rVV10 put 16 of 22 like pairs (73%) in the measured order, where the mark was 75% and chance gives 50%. No other reagent or sort of surface was tested. Si(CH₃)₄, which doesn't react, lay above SiCl₄ on 5 of the 5 fluorides that have both values, where the mark was 5 of 6. No single step's measured barrier was found. RPBE has no dispersion term, so can put a state that dispersion binds, as it does a large adsorbed molecule, far too high. The methods' agreement is therefore also counted without it. A search with twice the effort and another seed led DFT to a highest saddle or a product over 0.1 eV lower in 8 of 28 repeated cases (by up to 1.19 eV), and to another sort of outcome in 3. On bare oxides alone, it found a lower one in 4 of 7. "], "members": [{"member": "SiCl₂(CH₃)₂", "note": "F* + SiCl₂(CH₃)₂ → Cl* + SiFCl(CH₃)₂. Si goes to a terminal F of the same Zr atom. Its own record lists a doubt.", "r²SCAN+rVV10": 0.7, "HSE06-D3(BJ)": 0.7, "rev-vdW-DF2": 0.65, "RPBE": 0.57, "ωB97M-V": 0.71}, {"member": "SiHCl(CH₃)₂", "note": "F* + SiHCl(CH₃)₂ → Cl* + SiHF(CH₃)₂. Si goes to a terminal F of the same Zr atom. Its own record lists a doubt.", "r²SCAN+rVV10": 0.74, "HSE06-D3(BJ)": 0.82, "rev-vdW-DF2": 0.71, "RPBE": 0.5, "ωB97M-V": 0.78}], "agreement": {"margin": 0.03, "all methods but RPBE": {"on_each_member's_sign": {"agree": 2, "disagree": 0}, "on_each_pair's_order": {"agree": 1, "disagree": 0}}, "all methods": {"on_each_member's_sign": {"agree": 2, "disagree": 0}, "on_each_pair's_order": {"agree": 0, "disagree": 1}}, "HSE06-D3(BJ) against r²SCAN+rVV10": {"on_each_member's_sign": {"agree": 2, "disagree": 0}, "on_each_pair's_order": {"agree": 1, "disagree": 0}, "mean_difference": 0.04, "mean_absolute_difference_as_percent_of_the_mean_size": 5.6, "mean_absolute_difference_in_changes_between_members_as_percent_of_their_mean_size": 200.0}, "rev-vdW-DF2 against r²SCAN+rVV10": {"on_each_member's_sign": {"agree": 2, "disagree": 0}, "on_each_pair's_order": {"agree": 1, "disagree": 0}, "mean_difference": -0.04, "mean_absolute_difference_as_percent_of_the_mean_size": 5.6, "mean_absolute_difference_in_changes_between_members_as_percent_of_their_mean_size": 50.0}, "ωB97M-V against r²SCAN+rVV10": {"on_each_member's_sign": {"agree": 2, "disagree": 0}, "on_each_pair's_order": {"agree": 1, "disagree": 0}, "mean_difference": 0.025, "mean_absolute_difference_as_percent_of_the_mean_size": 3.5, "mean_absolute_difference_in_changes_between_members_as_percent_of_their_mean_size": 75.0}, "RPBE against r²SCAN+rVV10": {"on_each_member's_sign": {"agree": 2, "disagree": 0}, "on_each_pair's_order": {"agree": 0, "disagree": 1}, "mean_difference": -0.185, "mean_absolute_difference_as_percent_of_the_mean_size": 25.7, "mean_absolute_difference_in_changes_between_members_as_percent_of_their_mean_size": 275.0}}}, {"quantity": "the largest rise on the whole way from the reactants to the products, any desorption included, in eV", "methods_and_checks": ["A model of a step in thermal atomic layer etching. Materials and reagents are varied systematically, so this pair needn't be a known or workable etch. A star marks what is bound to the surface. Each gas is the one written molecule, though some would condense or form dimers, as those of Al and Ga do strongly. Plane-wave PAW DFT on slabs in the DFT code, with no zero-point terms. A learned potential proposed the structures, r²SCAN+rVV10 converged them, and any other method is a single point on those. This sort missed our check against the temperatures at which chlorosilanes begin to exchange Cl for F on fluoride powders, which tests only an order. Over 14 cases, the path's highest point over the free reagent in r²SCAN+rVV10 put 16 of 22 like pairs (73%) in the measured order, where the mark was 75% and chance gives 50%. No other reagent or sort of surface was tested. Si(CH₃)₄, which doesn't react, lay above SiCl₄ on 5 of the 5 fluorides that have both values, where the mark was 5 of 6. No single step's measured barrier was found. RPBE has no dispersion term, so can put a state that dispersion binds, as it does a large adsorbed molecule, far too high. The methods' agreement is therefore also counted without it. A search with twice the effort and another seed led DFT to a highest saddle or a product over 0.1 eV lower in 8 of 28 repeated cases (by up to 1.19 eV), and to another sort of outcome in 3. On bare oxides alone, it found a lower one in 4 of 7. "], "members": [{"member": "SiCl₂(CH₃)₂", "note": "F* + SiCl₂(CH₃)₂ → Cl* + SiFCl(CH₃)₂. Si goes to a terminal F of the same Zr atom. Its own record lists a doubt.", "r²SCAN+rVV10": 0.7, "HSE06-D3(BJ)": 0.7, "rev-vdW-DF2": 0.65, "RPBE": 1.05, "ωB97M-V": 0.71}, {"member": "SiHCl(CH₃)₂", "note": "F* + SiHCl(CH₃)₂ → Cl* + SiHF(CH₃)₂. Si goes to a terminal F of the same Zr atom. Its own record lists a doubt.", "r²SCAN+rVV10": 0.75, "HSE06-D3(BJ)": 0.82, "rev-vdW-DF2": 0.71, "RPBE": 0.93, "ωB97M-V": 0.78}], "agreement": {"margin": 0.03, "all methods but RPBE": {"on_each_member's_sign": {"agree": 2, "disagree": 0}, "on_each_pair's_order": {"agree": 1, "disagree": 0}}, "all methods": {"on_each_member's_sign": {"agree": 2, "disagree": 0}, "on_each_pair's_order": {"agree": 0, "disagree": 1}}, "HSE06-D3(BJ) against r²SCAN+rVV10": {"on_each_member's_sign": {"agree": 2, "disagree": 0}, "on_each_pair's_order": {"agree": 1, "disagree": 0}, "mean_difference": 0.035, "mean_absolute_difference_as_percent_of_the_mean_size": 4.8, "mean_absolute_difference_in_changes_between_members_as_percent_of_their_mean_size": 140.0}, "rev-vdW-DF2 against r²SCAN+rVV10": {"on_each_member's_sign": {"agree": 2, "disagree": 0}, "on_each_pair's_order": {"agree": 1, "disagree": 0}, "mean_difference": -0.045, "mean_absolute_difference_as_percent_of_the_mean_size": 6.2, "mean_absolute_difference_in_changes_between_members_as_percent_of_their_mean_size": 20.0}, "ωB97M-V against r²SCAN+rVV10": {"on_each_member's_sign": {"agree": 2, "disagree": 0}, "on_each_pair's_order": {"agree": 1, "disagree": 0}, "mean_difference": 0.02, "mean_absolute_difference_as_percent_of_the_mean_size": 2.8, "mean_absolute_difference_in_changes_between_members_as_percent_of_their_mean_size": 40.0}, "RPBE against r²SCAN+rVV10": {"on_each_member's_sign": {"agree": 2, "disagree": 0}, "on_each_pair's_order": {"agree": 0, "disagree": 1}, "mean_difference": 0.265, "mean_absolute_difference_as_percent_of_the_mean_size": 36.6, "mean_absolute_difference_in_changes_between_members_as_percent_of_their_mean_size": 340.0}}}, {"quantity": "the saddle's energy from the gas, in eV", "methods_and_checks": ["A model of a step in thermal atomic layer etching. Materials and reagents are varied systematically, so this pair needn't be a known or workable etch. A star marks what is bound to the surface. Each gas is the one written molecule, though some would condense or form dimers, as those of Al and Ga do strongly. Plane-wave PAW DFT on slabs in the DFT code, with no zero-point terms. A learned potential proposed the structures, r²SCAN+rVV10 converged them, and any other method is a single point on those. This sort missed our check against the temperatures at which chlorosilanes begin to exchange Cl for F on fluoride powders, which tests only an order. Over 14 cases, the path's highest point over the free reagent in r²SCAN+rVV10 put 16 of 22 like pairs (73%) in the measured order, where the mark was 75% and chance gives 50%. No other reagent or sort of surface was tested. Si(CH₃)₄, which doesn't react, lay above SiCl₄ on 5 of the 5 fluorides that have both values, where the mark was 5 of 6. No single step's measured barrier was found. RPBE has no dispersion term, so can put a state that dispersion binds, as it does a large adsorbed molecule, far too high. The methods' agreement is therefore also counted without it. A search with twice the effort and another seed led DFT to a highest saddle or a product over 0.1 eV lower in 8 of 28 repeated cases (by up to 1.19 eV), and to another sort of outcome in 3. On bare oxides alone, it found a lower one in 4 of 7. "], "members": [{"member": "SiCl₂(CH₃)₂", "note": "F* + SiCl₂(CH₃)₂ → Cl* + SiFCl(CH₃)₂. Si goes to a terminal F of the same Zr atom. Its own record lists a doubt.", "r²SCAN+rVV10": 0.1, "HSE06-D3(BJ)": 0.14, "rev-vdW-DF2": 0.23, "RPBE": 1.05, "ωB97M-V": 0.12}, {"member": "SiHCl(CH₃)₂", "note": "F* + SiHCl(CH₃)₂ → Cl* + SiHF(CH₃)₂. Si goes to a terminal F of the same Zr atom. Its own record lists a doubt.", "r²SCAN+rVV10": 0.01, "HSE06-D3(BJ)": 0.06, "rev-vdW-DF2": 0.15, "RPBE": 0.93, "ωB97M-V": 0.03}], "agreement": {"margin": 0.03, "all methods but RPBE": {"on_each_member's_sign": {"agree": 1, "disagree": 0, "too_close_to_tell": 1}, "on_each_pair's_order": {"agree": 1, "disagree": 0}}, "all methods": {"on_each_member's_sign": {"agree": 1, "disagree": 0, "too_close_to_tell": 1}, "on_each_pair's_order": {"agree": 1, "disagree": 0}}, "HSE06-D3(BJ) against r²SCAN+rVV10": {"on_each_member's_sign": {"agree": 1, "disagree": 0, "too_close_to_tell": 1}, "on_each_pair's_order": {"agree": 1, "disagree": 0}, "mean_difference": 0.045, "mean_absolute_difference_as_percent_of_the_mean_size": 81.8, "mean_absolute_difference_in_changes_between_members_as_percent_of_their_mean_size": 11.1}, "rev-vdW-DF2 against r²SCAN+rVV10": {"on_each_member's_sign": {"agree": 1, "disagree": 0, "too_close_to_tell": 1}, "on_each_pair's_order": {"agree": 1, "disagree": 0}, "mean_difference": 0.135, "mean_absolute_difference_as_percent_of_the_mean_size": 245.5, "mean_absolute_difference_in_changes_between_members_as_percent_of_their_mean_size": 11.1}, "ωB97M-V against r²SCAN+rVV10": {"on_each_member's_sign": {"agree": 1, "disagree": 0, "too_close_to_tell": 1}, "on_each_pair's_order": {"agree": 1, "disagree": 0}, "mean_difference": 0.02, "mean_absolute_difference_as_percent_of_the_mean_size": 36.4, "mean_absolute_difference_in_changes_between_members_as_percent_of_their_mean_size": 0.0}, "RPBE against r²SCAN+rVV10": {"on_each_member's_sign": {"agree": 1, "disagree": 0, "too_close_to_tell": 1}, "on_each_pair's_order": {"agree": 1, "disagree": 0}, "mean_difference": 0.935, "mean_absolute_difference_as_percent_of_the_mean_size": 1700.0, "mean_absolute_difference_in_changes_between_members_as_percent_of_their_mean_size": 33.3}}}, {"quantity": "the adsorption energy, in eV", "methods_and_checks": ["A model of a step in thermal atomic layer etching. Materials and reagents are varied systematically, so this pair needn't be a known or workable etch. A star marks what is bound to the surface. Each gas is the one written molecule, though some would condense or form dimers, as those of Al and Ga do strongly. Plane-wave PAW DFT on slabs in the DFT code, with no zero-point terms. A learned potential proposed the structures, r²SCAN+rVV10 converged them, and any other method is a single point on those. This sort missed our check against the temperatures at which chlorosilanes begin to exchange Cl for F on fluoride powders, which tests only an order. Over 14 cases, the path's highest point over the free reagent in r²SCAN+rVV10 put 16 of 22 like pairs (73%) in the measured order, where the mark was 75% and chance gives 50%. No other reagent or sort of surface was tested. Si(CH₃)₄, which doesn't react, lay above SiCl₄ on 5 of the 5 fluorides that have both values, where the mark was 5 of 6. No single step's measured barrier was found. RPBE has no dispersion term, so can put a state that dispersion binds, as it does a large adsorbed molecule, far too high. The methods' agreement is therefore also counted without it. A search with twice the effort and another seed led DFT to a highest saddle or a product over 0.1 eV lower in 8 of 28 repeated cases (by up to 1.19 eV), and to another sort of outcome in 3. On bare oxides alone, it found a lower one in 4 of 7. "], "members": [{"member": "SiCl₂(CH₃)₂", "note": "F* + SiCl₂(CH₃)₂ → Cl* + SiFCl(CH₃)₂. Its own record lists a doubt.", "r²SCAN+rVV10": -0.61, "HSE06-D3(BJ)": -0.57, "rev-vdW-DF2": -0.42, "RPBE": 0.48, "ωB97M-V": -0.6}, {"member": "SiHCl(CH₃)₂", "note": "F* + SiHCl(CH₃)₂ → Cl* + SiHF(CH₃)₂. Its own record lists a doubt.", "r²SCAN+rVV10": -0.73, "HSE06-D3(BJ)": -0.76, "rev-vdW-DF2": -0.56, "RPBE": 0.43, "ωB97M-V": -0.75}], "agreement": {"margin": 0.03, "all methods but RPBE": {"on_each_member's_sign": {"agree": 2, "disagree": 0}, "on_each_pair's_order": {"agree": 1, "disagree": 0}}, "all methods": {"on_each_member's_sign": {"agree": 0, "disagree": 2}, "on_each_pair's_order": {"agree": 1, "disagree": 0}}, "HSE06-D3(BJ) against r²SCAN+rVV10": {"on_each_member's_sign": {"agree": 2, "disagree": 0}, "on_each_pair's_order": {"agree": 1, "disagree": 0}, "mean_difference": 0.005, "mean_absolute_difference_as_percent_of_the_mean_size": 5.2, "mean_absolute_difference_in_changes_between_members_as_percent_of_their_mean_size": 58.3}, "rev-vdW-DF2 against r²SCAN+rVV10": {"on_each_member's_sign": {"agree": 2, "disagree": 0}, "on_each_pair's_order": {"agree": 1, "disagree": 0}, "mean_difference": 0.18, "mean_absolute_difference_as_percent_of_the_mean_size": 26.9, "mean_absolute_difference_in_changes_between_members_as_percent_of_their_mean_size": 16.7}, "ωB97M-V against r²SCAN+rVV10": {"on_each_member's_sign": {"agree": 2, "disagree": 0}, "on_each_pair's_order": {"agree": 1, "disagree": 0}, "mean_difference": -0.005, "mean_absolute_difference_as_percent_of_the_mean_size": 2.2, "mean_absolute_difference_in_changes_between_members_as_percent_of_their_mean_size": 25.0}, "RPBE against r²SCAN+rVV10": {"on_each_member's_sign": {"agree": 0, "disagree": 2}, "on_each_pair's_order": {"agree": 1, "disagree": 0}, "mean_difference": 1.12, "mean_absolute_difference_as_percent_of_the_mean_size": 167.9, "mean_absolute_difference_in_changes_between_members_as_percent_of_their_mean_size": 58.3}}}, {"quantity": "the reaction energy, in eV", "methods_and_checks": ["A model of a step in thermal atomic layer etching. Materials and reagents are varied systematically, so this pair needn't be a known or workable etch. A star marks what is bound to the surface. Each gas is the one written molecule, though some would condense or form dimers, as those of Al and Ga do strongly. Plane-wave PAW DFT on slabs in the DFT code, with no zero-point terms. A learned potential proposed the structures, r²SCAN+rVV10 converged them, and any other method is a single point on those. This sort missed our check against the temperatures at which chlorosilanes begin to exchange Cl for F on fluoride powders, which tests only an order. Over 14 cases, the path's highest point over the free reagent in r²SCAN+rVV10 put 16 of 22 like pairs (73%) in the measured order, where the mark was 75% and chance gives 50%. No other reagent or sort of surface was tested. Si(CH₃)₄, which doesn't react, lay above SiCl₄ on 5 of the 5 fluorides that have both values, where the mark was 5 of 6. No single step's measured barrier was found. RPBE has no dispersion term, so can put a state that dispersion binds, as it does a large adsorbed molecule, far too high. The methods' agreement is therefore also counted without it. A search with twice the effort and another seed led DFT to a highest saddle or a product over 0.1 eV lower in 8 of 28 repeated cases (by up to 1.19 eV), and to another sort of outcome in 3. On bare oxides alone, it found a lower one in 4 of 7. "], "members": [{"member": "SiCl₂(CH₃)₂", "note": "F* + SiCl₂(CH₃)₂ → Cl* + SiFCl(CH₃)₂. Its own record lists a doubt.", "r²SCAN+rVV10": -0.22, "HSE06-D3(BJ)": -0.19, "rev-vdW-DF2": -0.15, "RPBE": -0.06, "ωB97M-V": -0.18}, {"member": "SiHCl(CH₃)₂", "note": "F* + SiHCl(CH₃)₂ → Cl* + SiHF(CH₃)₂. Its own record lists a doubt.", "r²SCAN+rVV10": -0.14, "HSE06-D3(BJ)": -0.12, "rev-vdW-DF2": -0.08, "RPBE": 0.01, "ωB97M-V": -0.1}], "agreement": {"margin": 0.03, "all methods but RPBE": {"on_each_member's_sign": {"agree": 2, "disagree": 0}, "on_each_pair's_order": {"agree": 1, "disagree": 0}}, "all methods": {"on_each_member's_sign": {"agree": 1, "disagree": 0, "too_close_to_tell": 1}, "on_each_pair's_order": {"agree": 1, "disagree": 0}}, "HSE06-D3(BJ) against r²SCAN+rVV10": {"on_each_member's_sign": {"agree": 2, "disagree": 0}, "on_each_pair's_order": {"agree": 1, "disagree": 0}, "mean_difference": 0.025, "mean_absolute_difference_as_percent_of_the_mean_size": 13.9, "mean_absolute_difference_in_changes_between_members_as_percent_of_their_mean_size": 12.5}, "rev-vdW-DF2 against r²SCAN+rVV10": {"on_each_member's_sign": {"agree": 2, "disagree": 0}, "on_each_pair's_order": {"agree": 1, "disagree": 0}, "mean_difference": 0.065, "mean_absolute_difference_as_percent_of_the_mean_size": 36.1, "mean_absolute_difference_in_changes_between_members_as_percent_of_their_mean_size": 12.5}, "ωB97M-V against r²SCAN+rVV10": {"on_each_member's_sign": {"agree": 2, "disagree": 0}, "on_each_pair's_order": {"agree": 1, "disagree": 0}, "mean_difference": 0.04, "mean_absolute_difference_as_percent_of_the_mean_size": 22.2, "mean_absolute_difference_in_changes_between_members_as_percent_of_their_mean_size": 0.0}, "RPBE against r²SCAN+rVV10": {"on_each_member's_sign": {"agree": 1, "disagree": 0, "too_close_to_tell": 1}, "on_each_pair's_order": {"agree": 1, "disagree": 0}, "mean_difference": 0.155, "mean_absolute_difference_as_percent_of_the_mean_size": 86.1, "mean_absolute_difference_in_changes_between_members_as_percent_of_their_mean_size": 12.5}}}]}